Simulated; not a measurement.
{"formula": "Tl2PaF7", "space_group": "C2/c", "property": "effective masses", "method": {"name": "r²SCAN without spin–orbit coupling or phonons, as the bare bands' conductivity masses, averaged over each edge's carriers at 300 K", "program": "The DFT code and BoltzTraP2 26.3.1"}, "notes": ["A carrier's mass is the harmonic mean over directions.", "The distance to the next band is the least at one k-point, among the states within 0.1 eV of the edge.", "A density-of-states mass gives the effective density of states at 300 K, and can lie under the conductivity mass where a band isn't parabolic.", "Values are capped at 50 mₑ. A heavier mass is only rough, and the interpolation's noise can make it far too light.", "In reality an actinide's 5f bands are much changed by spin–orbit coupling and by correlation, which are left out, so the figures for any edge that is made of them are only a rough guide.", "Coordinates of k are in the reciprocal axes of the conventional cell.", "The remaining notes are on the crystal's structure and ground state.", "Few compounds of Pa have been made, so a missing competing phase is likelier than usual.", "Where empty 5f levels set the gap, that in r²SCAN can be far narrower than a hybrid functional's, and we haven't tested it against measurement.", "With spin–orbit coupling a gap in r²SCAN is usually too narrow, so it needn't be nearer the real one than the gap without."], "caution": "Some of these results are doubtful; see the notes after them.", "structure": {"cell": {"a": 14.181, "b": 6.98, "c": 8.171, "beta": 124.7}, "sites": [["Tl", "8f", 0.1706, 0.0077, 0.1021], ["Pa", "4e", 0, 0.4751, 0.25], ["F", "4e", 0, 0.1565, 0.25], ["F", "8f", 0.0718, 0.3717, 0.0777], ["F", "8f", 0.1098, 0.2856, 0.7915], ["F", "8f", 0.1711, 0.3819, 0.4861]], "relaxed_in": "r²SCAN", "starting_structure": "a calculated one from the Alexandria database"}, "values": {"electron_mass_mₑ": 44, "electron_masses_by_direction_mₑ": {"along c": 16, "along b": "over 50", "normal to the bc plane": "over 50"}, "electron_density_of_states_mass_mₑ": 27, "effective_density_of_conduction_states_at_300_K_per_cm3": 3.5e+21, "conduction_bottom_at": "zone-boundary point k = (1, 0, 0)", "distance_to_the_next_conduction_band_eV": 0.0, "hole_mass_mₑ": 2.1, "hole_masses_by_direction_mₑ": {"along b": 1.5, "at 19° from the normal to the ab plane": 1.7, "at 19° from a": 4.5}, "hole_density_of_states_mass_mₑ": 3.3, "effective_density_of_valence_states_at_300_K_per_cm3": 1.5e+20, "valence_top_at": "near k = (0.08, 0, 0.42)", "distance_to_the_next_valence_band_eV": 0.0}, "ground_state": {"method": "r²SCAN", "program": "dft", "energy_above_hull_meV_per_atom": 0, "magnetic_order": "none"}, "notes_on_the_results": {"notes": ["Electrons, whose edge lies at the zone-boundary point k = (1, 0, 0): 16.1 mₑ along c, 260 along b and 530 normal to the bc plane, with a harmonic mean of 44.3. Their density-of-states mass, with all bands and valleys, is 27.0 mₑ. At the edge's own wavevector, the next band lies 0.09 eV higher. Among the states within 0.1 eV of the edge, that vertical distance falls to zero."], "on_the_method": {"known_error": "We have no test on bands as narrow as its electrons', whose masses depend strongly on the functional, and whose real carriers often hop as small polarons."}}, "run_times": {"this_property": ["r²SCAN single point with band energies, 5 runs (20 atoms, 30 k-points): from 9 s (bands at 46 k-points) to 43 s (bands at 320 k-points) on 16 vCPUs, summing to 2.0 min.", "r²SCAN single point with band energies (20 atoms, 30 k-points, bands at 1 k-point): 16 s on 4 vCPUs (Intel Xeon).", "BoltzTraP2, band interpolation and Boltzmann transport (20 atoms, 16 bands, 541 irreducible k-points): 6 s on 4 vCPUs (AMD EPYC).", "Together these used 33 vCPU-minutes."]}}